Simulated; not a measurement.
{"formula": "Yb", "space_group": "P6_3/mmc", "property": "plasma frequency and Fermi velocity", "method": {"name": "r²SCAN", "program": "The DFT code and BoltzTraP2 26.3.1", "known_error": "In our tests on 28 metals, its plasma frequencies missed the measured ones by 13% in the median and were mostly too high, most of all in the magnets Fe and FeSn, at 1.7 and 2.6 times the measured."}, "notes": ["BoltzTraP2 interpolated the bands from 520 irreducible k-points. The sums over the Fermi surface are at 300 K, without spin–orbit coupling. The plasma frequency is Drude's, unscreened. All electrons are taken to have one mean free path λ, which isn't calculated. Correlations that make electrons heavier are left out.", "The remaining notes are on the crystal's structure and ground state.", "A real form can lie above another if it is made at high pressure or temperature. DFT can also misrank two forms, as r²SCAN puts rutile above anatase, and hcp Co above bcc.", "r²SCAN binds trivalent Yb too weakly, by about 0.6 eV for each Yb atom beyond its usual error, and divalent YbCl₂ by 0.4, in our tests against measurement. It also puts Yb's filled 4f levels too high, which narrows the gap of a compound of divalent Yb or closes it."], "caution": "The crystal's structure or ground state is in some doubt; see the notes after the results.", "values": {"plasma_frequency_eV": 2.38, "rms_fermi_velocity_1e5_m_per_s": 2.62, "resistivity_times_mean_free_path_1e-16_ohm_m2": 24.8, "lowest_plasma_frequency_eV": 2.33, "highest_plasma_frequency_eV": 2.47, "resistivity_times_mean_free_path_along_best_axis_1e-16_ohm_m2": 20.5, "resistivity_times_mean_free_path_along_worst_axis_1e-16_ohm_m2": 27.7}, "structure": {"cell": {"a": 3.657, "c": 6.03}, "sites": [["Yb", "2c", "1/3", "2/3", 0.25]], "relaxed_in": "r²SCAN", "starting_structure": "a measured one from the Crystallography Open Database"}, "ground_state": {"method": "r²SCAN", "program": "dft", "energy_above_hull_meV_per_atom": 28, "magnetic_order": "none"}, "notes_on_the_results": {"notes": ["The plasma frequency is 2.33 eV in the ab plane and 2.47 along c, with a root mean square of 2.38. On their own k-mesh, these sums have 1.10 states per eV and atom at the Fermi level.", "The resistivity times λ is 27.7 × 10⁻¹⁶ Ω m² in the ab plane and 20.5 along c, with a harmonic mean of 24.8.", "The remaining notes are on the crystal's structure and ground state.", "Its volume ends 16% smaller than in the measured structure from which it began, which is beyond the usual error.", "The crystal lies 28 meV per atom above another structure of this formula, one from the Materials Project in space group Im-3m.", "Spin–orbit coupling takes the ground state's density of states at the Fermi level from 1.11 to 4.49 per eV per atom. So large a change may come from a sharp peak, and is then unreliable."]}, "run_times": {"this_property": ["r²SCAN single point with band energies, 5 runs (2 atoms, 847 k-points): from 10 s (bands at 105 k-points) to 16 s (bands at 520 k-points) on 4 vCPUs (AMD EPYC), summing to 63 s.", "BoltzTraP2, band interpolation and Boltzmann transport, 3 runs (2 atoms, 17 bands): from 12 s (222 irreducible k-points) to 16 s (520 irreducible k-points) on 4 vCPUs (AMD EPYC), summing to 41 s.", "Together these used 6.9 vCPU-minutes."]}}